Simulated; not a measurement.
{"formula": "Cu2NiO3", "space_group": "Pmmn", "property": "infrared spectrum", "method": {"name": "r²SCAN+U (U = 2.4 eV on Ni), from the harmonic vibrations at Γ and the Born charges, with those charges from Berry phases, and with the electronic permittivity in HSE06", "program": "dft", "known_error": "In our tests of r²SCAN on 200 measured infrared and Raman lines of 41 crystals, half of the frequencies were within 1.6% and nine in ten within 7%, soft ones worst, but no intensity was compared with a measurement; none of those tests was on a magnet."}, "notes": ["In our tests HSE06's electronic permittivity was 5% below the measured one in MnO, and 7 to 25% below PBEsol+U's in four oxides.", "By symmetry, the optical modes are 6Ag + 2B1g + 4B2g + 6B3g, seen in Raman spectra alone; 5B1u + 5B2u + 3B3u, seen in infrared spectra alone; and 2Au, seen in neither.", "Only a few kinds of bond are examined in naming a mode's motion, so it may also stretch others.", "The magnetic order has less symmetry than the atoms, and the modes are averaged over its domains, so any splitting that it causes is left out.", "The lines are at their harmonic, transverse frequencies. Stability away from Γ wasn't calculated. Intensities are areas, averaged over directions and for a mole of the formula as it's written. A relative one has the largest as 100, and is null where symmetry forbids the line. Brackets give the direction of the field that is absorbed. Only the main shares of the kinetic energy are given.", "The remaining notes are on the crystal's structure and ground state.", "r²SCAN binds monovalent Cu in oxides too weakly against divalent Cu and the metal, by about 0.1 eV for each Cu atom in our test against measurement. So it makes Cu₂O unstable against CuO and Cu, though the real one is stable.", "r²SCAN+U can choose the wrong magnetic order, or give one to a crystal that really has none."], "caution": "The crystal's structure or ground state is in some doubt; see the notes after the results.", "structure": {"origin_choice": 2, "cell": {"a": 3.996, "b": 9.348, "c": 3.156}, "sites": [["Cu", "4e", 0.25, 0.5868, 0.1704], ["Ni", "2a", 0.25, 0.25, 0.3691], ["O", "2b", 0.25, 0.75, 0.5341], ["O", "4e", 0.25, 0.0968, 0.8833]], "relaxed_in": "r²SCAN+U (U = 2.4 eV on Ni)", "starting_structure": "a calculated one from the Open Quantum Materials Database"}, "values": {"infrared_active_lines": 13, "strongest_line_cm-1": 459, "its_intensity_km_per_mol": 1185, "total_intensity_km_per_mol": 2928, "highest_polar_longitudinal_frequency_cm-1": 623, "lines": [{"frequency_cm-1": 91, "symmetry": "Ag", "relative_intensity": null, "raman_active": true, "kinetic_energy": "Cu 57%, Ni 30%"}, {"frequency_cm-1": 101, "symmetry": "B2u (∥ b)", "relative_intensity": 0, "raman_active": false, "kinetic_energy": "Cu 91%"}, {"frequency_cm-1": 109, "symmetry": "B3g", "relative_intensity": null, "raman_active": true, "kinetic_energy": "Cu 99%"}, {"frequency_cm-1": 123, "symmetry": "B2g", "relative_intensity": null, "raman_active": true, "kinetic_energy": "Ni 47%, Cu 34%, O 19%"}, {"frequency_cm-1": 130, "symmetry": "Au", "relative_intensity": null, "raman_active": false, "kinetic_energy": "Cu 84%, O 16%"}, {"frequency_cm-1": 160, "symmetry": "Ag", "relative_intensity": null, "raman_active": true, "kinetic_energy": "Ni 47%, Cu 44%"}, {"frequency_cm-1": 172, "symmetry": "B1u (∥ c)", "relative_intensity": 0, "raman_active": false, "kinetic_energy": "Cu 61%, Ni 34%"}, {"frequency_cm-1": 187, "symmetry": "B3g", "relative_intensity": null, "raman_active": true, "kinetic_energy": "Ni 81%, O 19%"}, {"frequency_cm-1": 198, "symmetry": "B1u (∥ c)", "relative_intensity": 1, "raman_active": false, "kinetic_energy": "Cu 54%, Ni 26%, O 20%"}, {"frequency_cm-1": 210, "symmetry": "B1g", "relative_intensity": null, "raman_active": true, "kinetic_energy": "Cu 91%"}, {"frequency_cm-1": 213, "symmetry": "B3g", "relative_intensity": null, "raman_active": true, "kinetic_energy": "Cu 80%, O 20%"}, {"frequency_cm-1": 229, "symmetry": "B2u (∥ b)", "relative_intensity": 0, "raman_active": false, "kinetic_energy": "Ni 60%, Cu 25%, O 16%"}, {"frequency_cm-1": 231, "symmetry": "B3u (∥ a)", "relative_intensity": 0, "raman_active": false, "kinetic_energy": "Ni 61%, Cu 30%"}, {"frequency_cm-1": 247, "symmetry": "Ag", "relative_intensity": null, "raman_active": true, "kinetic_energy": "Cu 72%, O 25%"}, {"frequency_cm-1": 251, "symmetry": "B2g", "relative_intensity": null, "raman_active": true, "kinetic_energy": "Cu 56%, Ni 38%"}, {"frequency_cm-1": 302, "symmetry": "B2u (∥ b)", "relative_intensity": 10, "raman_active": false, "kinetic_energy": "O 82%", "motion": "stretches Ni–O"}, {"frequency_cm-1": 306, "symmetry": "B3g", "relative_intensity": null, "raman_active": true, "kinetic_energy": "O 86%", "motion": "stretches Ni–O"}, {"frequency_cm-1": 323, "symmetry": "Ag", "relative_intensity": null, "raman_active": true, "kinetic_energy": "O 80%, Ni 19%", "motion": "stretches Ni–O"}, {"frequency_cm-1": 333, "symmetry": "B1u (∥ c)", "relative_intensity": 38, "raman_active": false, "kinetic_energy": "O 83%", "motion": "stretches Ni–O"}, {"frequency_cm-1": 409, "symmetry": "B1u (∥ c)", "relative_intensity": 11, "raman_active": false, "kinetic_energy": "O 91%", "motion": "stretches Cu–O"}, {"frequency_cm-1": 424, "symmetry": "Ag", "relative_intensity": null, "raman_active": true, "kinetic_energy": "O 82%, Cu 18%", "motion": "stretches Cu–O"}, {"frequency_cm-1": 453, "symmetry": "Au", "relative_intensity": null, "raman_active": false, "kinetic_energy": "O 84%, Cu 16%", "motion": "stretches Cu–O"}, {"frequency_cm-1": 459, "symmetry": "B3u (∥ a)", "relative_intensity": 100, "raman_active": false, "kinetic_energy": "O 81%, Cu 15%", "motion": "stretches Cu–O"}, {"frequency_cm-1": 461, "symmetry": "B2u (∥ b)", "relative_intensity": 48, "raman_active": false, "kinetic_energy": "O 86%", "motion": "stretches Cu–O and Ni–O"}, {"frequency_cm-1": 474, "symmetry": "B3g", "relative_intensity": null, "raman_active": true, "kinetic_energy": "O 94%", "motion": "stretches Ni–O and Cu–O"}, {"frequency_cm-1": 477, "symmetry": "B2g", "relative_intensity": null, "raman_active": true, "kinetic_energy": "O 83%", "motion": "stretches Cu–O"}, {"frequency_cm-1": 490, "symmetry": "B1g", "relative_intensity": null, "raman_active": true, "kinetic_energy": "O 91%", "motion": "stretches Cu–O"}, {"frequency_cm-1": 521, "symmetry": "B2u (∥ b)", "relative_intensity": 25, "raman_active": false, "kinetic_energy": "O 86%", "motion": "stretches Cu–O"}, {"frequency_cm-1": 529, "symmetry": "Ag", "relative_intensity": null, "raman_active": true, "kinetic_energy": "O 91%", "motion": "stretches Cu–O and Ni–O"}, {"frequency_cm-1": 530, "symmetry": "B3u (∥ a)", "relative_intensity": 7, "raman_active": false, "kinetic_energy": "O 89%", "motion": "stretches Ni–O"}, {"frequency_cm-1": 542, "symmetry": "B2g", "relative_intensity": null, "raman_active": true, "kinetic_energy": "O 92%", "motion": "stretches Ni–O"}, {"frequency_cm-1": 548, "symmetry": "B3g", "relative_intensity": null, "raman_active": true, "kinetic_energy": "O 82%, Cu 17%", "motion": "stretches Cu–O"}, {"frequency_cm-1": 563, "symmetry": "B1u (∥ c)", "relative_intensity": 4, "raman_active": false, "kinetic_energy": "O 81%, Cu 19%", "motion": "stretches Cu–O"}]}, "ground_state": {"method": "r²SCAN+U", "program": "dft", "energy_above_hull_meV_per_atom": 47, "magnetic_order": "antiferromagnetic"}, "notes_on_the_results": {"notes": ["The Born charges, as means over directions and each element's atoms, are 1.97 for Cu, 2.13 for Ni and −2.02 for O. A line's dipole needn't follow from the mean Born charges, since their principal values run from 1.27 to 2.48 for Cu and from −2.50 to −1.57 for O.", "The remaining notes are on the crystal's structure and ground state.", "The crystal has moments on Cu, which has no U, and in our tests on such compounds the gap in r²SCAN+U was typically a third of HSE06's."]}, "run_times": {"this_property": ["r²SCAN+U finite-difference Γ-point phonons with their ground state (24 atoms, 96 k-points, spin-polarised): 42 min on 16 vCPUs (AMD EPYC).", "r²SCAN+U single point with Berry-phase polarisation, 21 runs (24 atoms, 240 k-points, spin-polarised): 3.4 to 14 min each on 16 vCPUs, summing to 2.6 h.", "HSE06 single point (24 atoms, 40 k-points, spin-polarised): 10 min on 16 vCPUs (Intel Xeon).", "HSE06 DFPT permittivity and Born charges with their ground state (24 atoms, 40 k-points, spin-polarised): 38 min on 32 vCPUs (AMD EPYC).", "Together these used 76 vCPU-hours."]}}